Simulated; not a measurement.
{"compound": "Lu(thd)3(bipy)", "formula": "C43H65LuN2O6", "g_per_mol": 881.0, "ligands_with_charges_guessed_from_their_bond_lengths": {"thd": "CC(C)(C)C(=O)C=C([O-])C(C)(C)C, bound by 2 O in the start", "bipy": "c1ccnc(c1)-c1ccccn1, bound by 2 N in the start"}, "crystal": "This packing is hypothetical. The start is the measured structure of Dy(thd)3(bipy) (at 100 K, Qian et al., 2015, doi:10.1039/C5SC01245G; COD 1519646), with its Dy replaced by Lu. A real crystal of the compound, if there is one, may pack or join in another way, which would probably make it less volatile. As it's used here, it's in P-1 and is made of molecules, with 2 C43H65LuN2O6 in a primitive cell.", "method": "Plane-wave PAW DFT in VASP 6.6.1, at 520 eV, without spin–orbit coupling. rev-vdW-DF2 relaxed the crystal, with its cell and in its starting symmetry unless a mode at Γ proved clearly unstable, and the free molecule. r²SCAN-D4, r²SCAN+rVV10 and, in all but the dearest crystals, PBE0-D4 are single points on those structures. The compound is taken to stay this crystal and to evaporate whole: melting, other crystal forms, the loss of a ligand and decomposition weren't calculated, so a value doesn't show that it can be sublimed. Each molecule is in a cube that keeps it over 9 Å from its images, with a dipole correction. The crystal's k-mesh is 2×2×1 for its energies, in a primitive cell of 11.0×12.1×17.2 Å, and repeats over at least 10.5 Å for its relaxation. PBE0's exact exchange is cut off at 7 Å in both phases. No larger or smaller molecule was tried in the vapour. Every method shares rev-vdW-DF2's harmonic vibrations. The crystal has no thermal expansion or disorder, which overstates the entropy of sublimation and the pressure. The gas is ideal, with one conformer and any mirror image. Above its melting point the real pressure is the liquid's, which is lower. The vibrations come from finite differences, of 0.015 Å in the gas and 0.015 Å in the crystal, in a cell of 234 atoms at one k-point, with Phonopy and no dipole–dipole correction. Imaginary modes count as real, and none as under 8 cm⁻¹. By our own approximation, each group that can turn has a weak further spring, so that its entropy tends to a free rotor's and doesn't grow without limit.", "known_errors": ["In a check against measurements, rev-vdW-DF2 met our marks for enthalpies and temperatures, but missed our mark for changes between like compounds. They're mostly halides, carbonyls, cyclopentadienyls and β-diketonates, with no amide or alkoxide. Some vibrations, single points and gases' shapes were redone after its first scores.", "On 69 measured crystals the enthalpy's mean error was 13% in rev-vdW-DF2, 13% in r²SCAN-D4, 19% in r²SCAN+rVV10 and 11% in PBE0-D4, with biases of +8%, +3%, +17% and +3%. Part of that is the measurements', as two of one compound differ by 13% on average, in the 39 that have several. In rev-vdW-DF2 the change between 92 like pairs was off by 14 kJ/mol (81% of its mean size), with the right sign in 40 of the 53 changes of 10 kJ/mol or more.", "On 29, the kelvins at which a measured pressure is reached were off by 8%, 12%, 8% and 12%, in that order of methods, and the pressures by a mean 1.0, 1.6, 1.0 and 1.7 powers of ten. For the 16 metal-organics, hypothetical packings included, log10 of the calculated pressure over the measured one averaged +1.2, +1.9, +0.1 and +2.4, and 9 M(acac)3's entropies of sublimation were 12 to 20% too high, which r²SCAN+rVV10's high enthalpies offset.", "Hypothetical packings were off by 24% in 25 enthalpies and 15% in 6 temperatures, in rev-vdW-DF2. The worst temperature, ZrBr4's, was off by -44%.", "A second DFT program, our DFT code, repeated 44 early crystals' static energies on the same structures. It differed by a mean 1.5% in r²SCAN+rVV10, but was always lower in rev-vdW-DF2: by 4 to 7% for compounds with carbon, and by up to 18% for halides.", "In small crystals, 680 eV (six tested) or finer grids (five) moved the static energies by 0.6% at most. Another 3 Å on the least vacuum and the mesh's least repeat (eleven) moved them by up to 0.3%, or 2% in SbI3. A larger cell for the vibrations moved six crystals' entropies by up to 1.6%, and their lowest optical modes by up to 7%, but in 39 whose first cell had forces of over 0.04 eV/Å it moved the entropy by up to 6%, and in 17 of those a low mode by 10 to 58%. ", "For a random 30 early molecules of over 35 atoms, a longer search of the gas's shapes, from another seed, gained at most 0.6 kJ/mol (0.3% of the static energy). "], "spin": {"net_unpaired_electrons": "0", "about": "No other spin of the crystal's own molecule was calculated. The 4f shell of Lu is held in the core, and isn't counted."}, "sublimation": [{"change": "Lu(thd)3(bipy), crystal → Lu(thd)3(bipy), gas", "static_energy_kJ_per_mol": {"rev-vdW-DF2": 202.3, "r²SCAN-D4": 176.5, "r²SCAN+rVV10": 210.7, "PBE0-D4": 169.1, "range": "41.6 kJ/mol, 22% of their mean size"}, "enthalpy_at_298_K_kJ_per_mol": {"rev-vdW-DF2": 198.0, "r²SCAN-D4": 172.2, "r²SCAN+rVV10": 206.5, "PBE0-D4": 164.9, "range": "41.6 kJ/mol, 22% of their mean size"}, "entropy_at_298_K_and_1_bar_J_per_mol_K": 338, "zero_point_change_kJ_per_mol": -5.5}], "vapour_pressure_over_the_crystal": {"°C": [25, 175, 225, 275], "log10_Pa": {"r²SCAN-D4": [-7.5, 2.5, 4.5, 6.1], "r²SCAN+rVV10": [-13.5, -1.5, 0.9, 2.8], "PBE0-D4": [-6.2, 3.4, 5.3, 6.8]}, "K_at_which_it_is_133_Pa_(1_Torr)": {"rev-vdW-DF2": 506, "r²SCAN-D4": 439, "r²SCAN+rVV10": 528, "PBE0-D4": 420, "range": "108 K, 23% of their mean size"}}, "parts_of_the_first_static_energy_kJ_per_mol": {"parting_the_rigid_molecules_in_rev-vdW-DF2": 221.6, "their_relaxing_in_the_gas_in_rev-vdW-DF2": -19.3, "the_D4_term_of_r²SCAN-D4": 137.1, "the_D4_term_of_PBE0-D4": 217.9}, "in_rev-vdW-DF2": {"mean_bonds_Å": {"relaxed_crystal": {"Lu–O": 2.26, "Lu–N": 2.528}, "gas": {"Lu–O": 2.248, "Lu–N": 2.514}}, "crystal": {"density_g_per_cm3": 1.391, "short_contacts_between_molecules_Å": {"H···H": 2.03, "C···H": 2.67, "C···C": 3.38}, "lowest_optical_modes_at_Γ_cm-1": "27 30 31 35 37 38 38 41 43 46 48 49", "space_group": "P-1", "hall_symbol": "-P 1", "cell_Å_and_degrees": [11.032, 12.142, 17.224, 76.925, 85.598, 69.334], "fractional_sites": "Lu 0.8898 0.5524 0.2352; O 0.7659 0.4396 0.2851; O 0.0285 0.3691 0.2887; O 0.7527 0.6656 0.3106; O 0.0163 0.5869 0.3193; O 0.9108 0.7290 0.1691; O 0.7109 0.6500 0.1547; N 0.9105 0.4340 0.1285; N 0.0985 0.5091 0.1569; C 0.9292 0.2967 0.0155; C 0.3484 0.4296 0.0957; C 0.8149 0.3353 0.0580; C 0.3153 0.5127 0.1446; C 0.0347 0.3259 0.0310; C 0.2540 0.3886 0.0765; C 0.9083 0.2375 0.3222; C 0.8723 0.7244 0.3916; C 0.6944 0.8547 0.1336; C 0.8097 0.4048 0.1132; C 0.1893 0.5497 0.1740; C 0.0226 0.3940 0.0888; C 0.1291 0.4309 0.1079; C 0.7851 0.3275 0.3134; C 0.0245 0.2629 0.3095; C 0.7569 0.7226 0.3639; C 0.9967 0.6535 0.3700; C 0.8261 0.8336 0.1478; C 0.6430 0.7626 0.1385; C 0.6899 0.1650 0.3833; C 0.5784 0.3818 0.3890; C 0.5864 0.3171 0.2606; C 0.2663 0.2085 0.3097; C 0.1659 0.0800 0.2609; C 0.1616 0.0809 0.4072; C 0.5469 0.7037 0.4155; C 0.5545 0.8996 0.3313; C 0.6328 0.8342 0.4722; C 0.2418 0.5812 0.3771; C 0.1101 0.5881 0.5019; C 0.1124 0.7805 0.4092; C 0.7995 0.0198 0.1973; C 0.8423 0.0169 0.0519; C 0.0175 0.8998 0.1547; C 0.4173 0.9282 0.1071; C 0.4834 0.7397 0.0536; C 0.4424 0.7308 0.1998; C 0.6623 0.2953 0.3373; C 0.1553 0.1580 0.3221; C 0.6243 0.7900 0.3970; C 0.1150 0.6514 0.4137; C 0.8719 0.9421 0.1375; C 0.4968 0.7929 0.1242; H 0.9365 0.2470 0.9689; H 0.4467 0.3971 0.0725; H 0.7298 0.3142 0.0476; H 0.3856 0.5480 0.1609; H 0.1233 0.2990 0.9963; H 0.2770 0.3251 0.0372; H 0.9153 0.1441 0.3438; H 0.8663 0.7750 0.4373; H 0.6297 0.9478 0.1177; H 0.7217 0.4406 0.1466; H 0.1586 0.6130 0.2136; H 0.5974 0.1503 0.3998; H 0.7448 0.1458 0.4386; H 0.7446 0.0988 0.3475; H 0.5578 0.4759 0.3574; H 0.6276 0.3683 0.4456; H 0.4864 0.3655 0.4033; H 0.4940 0.3014 0.2754; H 0.6418 0.2568 0.2212; H 0.5644 0.4112 0.2281; H 0.3600 0.1346 0.3225; H 0.2557 0.2716 0.3488; H 0.2679 0.2584 0.2479; H 0.1613 0.1334 0.1994; H 0.0871 0.0427 0.2681; H 0.2588 0.0040 0.2683; H 0.2576 0.0095 0.4183; H 0.0880 0.0372 0.4168; H 0.1464 0.1367 0.4518; H 0.5940 0.6255 0.4634; H 0.5405 0.6697 0.3627; H 0.4485 0.7508 0.4353; H 0.4525 0.9396 0.3483; H 0.5578 0.8731 0.2741; H 0.5998 0.9692 0.3231; H 0.6817 0.9012 0.4609; H 0.6844 0.7593 0.5207; H 0.5341 0.8783 0.4932; H 0.2442 0.4907 0.3744; H 0.3244 0.5722 0.4131; H 0.2551 0.6282 0.3160; H 0.0210 0.6347 0.5318; H 0.1932 0.5856 0.5349; H 0.1153 0.4945 0.5068; H 0.0273 0.8336 0.4391; H 0.1125 0.8293 0.3468; H 0.1995 0.7767 0.4388; H 0.6940 0.0564 0.1869; H 0.8342 0.0961 0.1922; H 0.8174 0.9658 0.2588; H 0.7374 0.0569 0.0403; H 0.8820 0.0903 0.0423; H 0.8861 0.9615 0.0075; H 0.0477 0.9788 0.1482; H 0.0762 0.8438 0.1139; H 0.0400 0.8458 0.2158; H 0.4463 0.9771 0.0511; H 0.4258 0.9703 0.1559; H 0.3140 0.9412 0.1015; H 0.5429 0.6433 0.0639; H 0.5146 0.7869 0.9974; H 0.3813 0.7494 0.0465; H 0.3420 0.7392 0.1888; H 0.4404 0.7734 0.2501; H 0.5027 0.6350 0.2177"}, "gas": {"Lu(thd)3(bipy)": {"search": "The learned potential OrbMol-v2 relaxed 32 shaken starts, with any groups turned, and no other isomer tried. DFT relaxed the shape that it has in the crystal's start, and the potential's lowest. The second ended lower, by 4.6 kJ/mol.", "ligand_atoms_at_bonding_distance": "Lu has 2 N and 6 O", "dipole_D": 6.11, "symmetry_within_0.3_Å": {"symmetry_number": 1, "is_chiral": true}, "lowest_modes_cm-1": "16 16 18 22 25 27 28 34 35 36 39 41", "structure_Å": "Lu -0.035 -0.042 -0.101; O -1.175 1.312 1.268; O -1.357 -1.411 1.175; O 1.568 1.309 0.685; O 1.363 -1.397 0.985; O 1.516 -0.311 -1.711; O -0.283 1.731 -1.450; N -2.309 -0.218 -1.172; N -0.505 -2.157 -1.363; C -4.994 -0.508 -1.853; C -1.007 -4.649 -2.499; C -4.518 0.704 -1.359; C 0.265 -4.331 -2.028; C -4.105 -1.568 -2.012; C -2.020 -3.702 -2.397; C -2.725 0.004 2.495; C 3.087 -0.047 1.897; C 1.715 1.819 -2.728; C -3.166 0.801 -1.032; C 0.470 -3.069 -1.474; C -2.759 -1.392 -1.666; C -1.740 -2.458 -1.814; C -2.109 1.214 2.141; C -2.313 -1.254 1.996; C 2.641 1.180 1.360; C 2.412 -1.265 1.707; C 2.146 0.503 -2.466; C 0.516 2.360 -2.224; C -3.616 2.400 3.863; C -1.264 3.156 3.432; C -3.034 3.480 1.680; C -2.480 -3.759 1.765; C -4.548 -2.403 2.163; C -2.837 -2.679 3.998; C 2.498 3.537 2.146; C 3.926 2.938 0.168; C 4.664 2.320 2.482; C 3.063 -3.651 1.341; C 1.748 -2.968 3.370; C 4.187 -2.397 3.193; C 4.279 -0.701 -2.009; C 4.252 0.974 -3.872; C 2.965 -1.168 -4.102; C 1.004 4.499 -3.580; C -1.343 3.745 -3.143; C 0.085 4.592 -1.250; C -2.527 2.546 2.796; C -3.045 -2.525 2.479; C 3.450 2.479 1.561; C 2.881 -2.556 2.407; C 3.419 -0.070 -3.120; C 0.086 3.799 -2.572; H -6.047 -0.631 -2.112; H -1.209 -5.624 -2.947; H -5.177 1.563 -1.222; H 1.091 -5.041 -2.089; H -4.463 -2.522 -2.398; H -3.017 -3.931 -2.772; H -3.527 0.023 3.228; H 3.988 -0.047 2.500; H 2.322 2.436 -3.382; H -2.733 1.723 -0.640; H 1.444 -2.756 -1.097; H -3.291 1.748 4.690; H -4.550 1.992 3.444; H -3.848 3.389 4.290; H -0.473 3.267 2.678; H -0.881 2.510 4.239; H -1.494 4.145 3.861; H -3.263 4.475 2.093; H -3.956 3.082 1.221; H -2.270 3.593 0.897; H -1.400 -3.865 1.943; H -2.628 -3.692 0.676; H -2.990 -4.664 2.131; H -4.710 -2.257 1.082; H -5.013 -1.558 2.692; H -5.071 -3.325 2.467; H -1.764 -2.749 4.240; H -3.330 -3.599 4.354; H -3.257 -1.829 4.556; H 3.018 4.505 2.236; H 2.148 3.240 3.148; H 1.620 3.662 1.498; H 4.424 3.919 0.244; H 3.076 3.018 -0.526; H 4.648 2.221 -0.258; H 5.393 1.600 2.079; H 4.370 1.991 3.491; H 5.176 3.291 2.583; H 2.116 -3.833 0.812; H 3.383 -4.592 1.817; H 3.829 -3.362 0.602; H 1.610 -2.212 4.160; H 1.989 -3.930 3.851; H 0.801 -3.069 2.819; H 4.091 -1.654 4.000; H 5.022 -2.097 2.540; H 4.455 -3.360 3.658; H 4.625 0.062 -1.294; H 5.164 -1.190 -2.449; H 3.701 -1.447 -1.446; H 5.162 0.499 -4.274; H 3.701 1.405 -4.723; H 4.566 1.796 -3.209; H 2.368 -1.930 -3.580; H 3.842 -1.657 -4.557; H 2.350 -0.743 -4.912; H 1.043 3.961 -4.540; H 2.031 4.601 -3.195; H 0.624 5.514 -3.779; H -2.027 3.264 -2.429; H -1.370 3.173 -4.084; H -1.706 4.765 -3.349; H -0.317 5.605 -1.415; H 1.107 4.689 -0.848; H -0.529 4.080 -0.495"}}}, "run_times": ["r²SCAN single point on a molecule, to choose its spin, in VASP (117 atoms): 253 s on 32 vCPUs (Intel Xeon).", "rev-vdW-DF2 relaxation of a crystal and its cell in VASP (234 atoms): 1,039 s on 32 vCPUs (AMD EPYC).", "rev-vdW-DF2 force constants of a crystal by finite differences in VASP, 18 runs (234 atoms): 2,185 to 3,398 s each on 32 vCPUs (AMD EPYC, Intel Xeon).", "phonons and free energies from the force constants, in Phonopy (234 atoms): 8 s on 4 vCPUs (AMD EPYC).", "single points on a crystal, up to r²SCAN+rVV10, in VASP (234 atoms): 1,960 s on 32 vCPUs (Intel Xeon).", "single points on a crystal, up to PBE0, in VASP (234 atoms): 37,468 s on 32 vCPUs (Intel Xeon).", "rev-vdW-DF2 single point on a molecule in its crystal's shape, in VASP (117 atoms): 269 s on 32 vCPUs (AMD EPYC).", "a search of a molecule's shapes, with the learned potential OrbMol-v2 (117 atoms): 681 s on 8 vCPUs (AMD EPYC).", "rev-vdW-DF2 relaxation of a molecule in VASP, 2 runs (117 atoms): 2,568 to 8,518 s each on 32 vCPUs (AMD EPYC, Intel Xeon).", "rev-vdW-DF2 force constants of a molecule by finite differences in VASP, 78 runs (117 atoms): 1,650 to 5,790 s each on 32 vCPUs (AMD EPYC, Intel Xeon).", "single points on a molecule, up to r²SCAN+rVV10, in VASP (117 atoms): 3,765 s on 32 vCPUs (AMD EPYC).", "single points on a molecule, up to PBE0, in VASP (117 atoms): 6,666 s on 32 vCPUs (AMD EPYC)."]}